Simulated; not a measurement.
{"formula": "Fe5W(PO4)6", "space_group": "P1", "property": "effective masses", "method": {"name": "r²SCAN+U without spin–orbit coupling or phonons, as the bare bands' conductivity masses, averaged over each edge's carriers at 300 K", "program": "The DFT code and BoltzTraP2 26.3.1"}, "notes": ["A carrier's mass is the harmonic mean over directions.", "The distance to the next band is the least at one k-point, among the states within 0.1 eV of the edge.", "A density-of-states mass is that of one band with both spins which would hold as many carriers.", "Spin–orbit coupling on its heavy atoms can change the masses markedly.", "The moments are held in their order, which a real crystal may have lost at 300 K. Another order, even of nearly the same energy, can halve or double a heavy mass.", "Values are capped at 50 mₑ. A heavier mass is only rough, and the interpolation's noise can make it far too light.", "These masses can depend strongly on the U, and with the same U two codes differed by a quarter in one of our tests. Real carriers in such a crystal may hop as small polarons, which are left out.", "Coordinates of k are in the reciprocal axes of the conventional cell.", "The remaining notes are on the crystal's structure and ground state.", "The gap in r²SCAN+U may be too narrow, but a U on Mo or W can also open a gap in a crystal that is really a metal.", "The magnetic orders were compared without spin–orbit coupling, which is strong on W, and can change which is lowest.", "r²SCAN+U can choose the wrong magnetic order, or give one to a crystal that really has none.", "With a U, an order of the d orbitals can distort a crystal far more than it really does."], "caution": "Some of these results are doubtful; see the notes after them.", "values": {"electron_mass_mₑ": 32, "electron_masses_by_direction_mₑ": {"at 19° from b": 23, "at 20° from [1−11]": 35, "at 13° from [10−1]": 48}, "electron_density_of_states_mass_mₑ": 14, "effective_density_of_conduction_states_at_300_K_per_cm3": 1.3e+21, "conduction_bottom_at": "zone-boundary point k = (0.5, 0, 0.5)", "distance_to_the_next_conduction_band_of_its_spin_eV": 0.0, "distance_to_the_conduction_bottom_of_the_other_spin_eV": 0.21, "hole_mass_mₑ": "over 50", "hole_masses_by_direction_mₑ": {"at 16° from b": "over 50", "at 22° from [1−10]": "over 50", "at 17° from the normal to the ab plane": "over 50"}, "hole_density_of_states_mass_mₑ": 16, "effective_density_of_valence_states_at_300_K_per_cm3": 1.6e+21, "valence_top_at": "zone-boundary point k = (0, 0, 0.5)", "distance_to_the_next_valence_band_of_its_spin_eV": 0.18, "distance_to_the_valence_top_of_the_other_spin_eV": 1.09}, "structure": {"cell": {"a": 8.447, "b": 8.522, "c": 8.527, "alpha": 60.73, "beta": 61.03, "gamma": 61.02}, "sites": [["Fe", "1a", 0, 0, 0], ["Fe", "1a", 0.1407, 0.1432, 0.1412], ["Fe", "1a", 0.5007, 0.5021, 0.501], ["Fe", "1a", 0.6428, 0.6457, 0.6446], ["Fe", "1a", 0.7858, 0.7906, 0.7906], ["W", "1a", 0.287, 0.2899, 0.2895], ["P", "1a", 0.0969, 0.6934, 0.3984], ["P", "1a", 0.1886, 0.6076, 0.8917], ["P", "1a", 0.3967, 0.0997, 0.694], ["P", "1a", 0.603, 0.8934, 0.1889], ["P", "1a", 0.6936, 0.3989, 0.1004], ["P", "1a", 0.8895, 0.1906, 0.607], ["O", "1a", 0.0289, 0.6369, 0.8363], ["O", "1a", 0.0547, 0.2129, 0.4067], ["O", "1a", 0.0874, 0.8828, 0.2342], ["O", "1a", 0.1443, 0.531, 0.3277], ["O", "1a", 0.1473, 0.7587, 0.963], ["O", "1a", 0.2087, 0.4082, 0.0579], ["O", "1a", 0.2346, 0.0859, 0.8849], ["O", "1a", 0.2534, 0.6452, 0.4675], ["O", "1a", 0.3255, 0.1446, 0.5321], ["O", "1a", 0.3854, 0.5884, 0.7362], ["O", "1a", 0.4011, 0.0586, 0.21], ["O", "1a", 0.4628, 0.2578, 0.6451], ["O", "1a", 0.532, 0.3254, 0.1462], ["O", "1a", 0.5535, 0.906, 0.7007], ["O", "1a", 0.5853, 0.7359, 0.3831], ["O", "1a", 0.6322, 0.8402, 0.0296], ["O", "1a", 0.6444, 0.4648, 0.2575], ["O", "1a", 0.6973, 0.5562, 0.9075], ["O", "1a", 0.7337, 0.386, 0.5855], ["O", "1a", 0.7545, 0.9668, 0.1479], ["O", "1a", 0.836, 0.0304, 0.6369], ["O", "1a", 0.8863, 0.237, 0.0887], ["O", "1a", 0.9012, 0.699, 0.5535], ["O", "1a", 0.9613, 0.1505, 0.7583]], "relaxed_in": "r²SCAN+U (U = 2.5 eV on Fe and 3 eV on W)", "starting_structure": "a calculated one from the Materials Project"}, "ground_state": {"method": "r²SCAN+U", "program": "dft", "energy_above_hull_meV_per_atom": 25, "magnetic_order": "ferrimagnetic", "kind_of_order_is_decided_in_this_method": false}, "notes_on_the_results": {"notes": ["The conduction band comes within 0.02 eV of its bottom at a point near k = (0.19, −0.02, 0.36) too.", "The valence band comes within 0.02 eV of its top at a point near k = (0.19, −0.02, 0.36) too.", "Holes, whose edge lies at the zone-boundary point k = (0, 0, 0.5): 130 mₑ at 16° from b, 530 at 22° from [1−10] and 2100 at 17° from the normal to the ab plane, with a harmonic mean of 300. Their band comes within 0.02 eV of that edge at a point near k = (0.19, −0.02, 0.36), where the gap counts as direct. Their density-of-states mass, that of one band with both spins which would hold as many carriers as all their valleys do, is 15.7 mₑ. At the edge's own wavevector, the next band of its spin lies 0.20 eV lower. Among the states within 0.1 eV of the edge, that vertical distance falls to about 0.18 eV. The other spin's edge lies about 1.09 eV lower.", "HSE06 puts the conduction bottom at Γ, so the electrons' masses may differ from these.", "HSE06 puts the valence top at zone-boundary point k = (0.5, 0, 0.5), so the holes' masses may differ from these.", "A check of the slopes at some points suggests that the interpolation makes the electrons about 12% too heavy.", "The remaining notes are on the crystal's structure and ground state.", "The crystal's structure is within 0.1 Å of space group R3.", "The crystal's relaxation began in space group R3 with 36 atoms in the primitive cell, and didn't keep that symmetry.", "The magnetic order is undecided, since the lowest states are too close to rank with confidence."], "on_the_method": {"known_error": "We have no test on magnets or on bands as narrow as its electrons' and holes', whose masses depend strongly on the functional and the U, and whose real carriers often hop as small polarons."}}, "run_times": {"this_property": ["r²SCAN+U single point with band energies, 7 runs (36 atoms, 90 k-points, spin-polarised): from 99 s (bands at 1 k-point) to 4.7 min (bands at 160 k-points) on 16 vCPUs, summing to 26 min.", "BoltzTraP2, band interpolation and Boltzmann transport (36 atoms, 13 bands, 220 irreducible k-points): 7 s on 4 vCPUs (Intel Xeon).", "Together these used 6.9 vCPU-hours."]}}